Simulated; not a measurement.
{"series": "Core levels after adsorption of the compounds MF3 on α-cristobalite SiO₂(101) with 4.9 single silanols per nm²", "what_changes": "the central atom M", "about": "These values are gathered from the members' own records, and the series may have further members that aren't given here. A pair of members is compared in the methods that have both. The methods disagree on it if two put it in opposite orders, each by more than any stated margin, and it's otherwise too close to tell if one is within that margin. Signs are counted likewise. A percentage is null where the mean size is within the margin. Agreement between methods doesn't show that they're right.", "quantities": [{"quantity": "shift of the named atom's line from the free molecule's, in eV", "methods_and_checks": ["Plane-wave PAW DFT in VASP 6.6.1, as the difference of total energies with and without a core hole, corrected on a surface for the hole's periodic images. Each functional takes the same structure, which r²SCAN+rVV10 in our DFT code relaxed, mostly from a learned potential's proposal. Each element's binding energies are tied to one measured line, so the functionals' agreement on their size shows little, and it's their changes between members that test them. The runs have a frozen core, and on our test molecules r²SCAN's 2p shifts of Al, Si, P and S were on average 6 to 7% larger than all-electron PySCF's, by up to 0.6 eV, and some metals' were off by as large a share or more. A small shift whose initial- and final-state parts nearly cancel can be off by a larger one. A member with unlike atoms of an element gives the sort that its note names. Unless the quantity names an element, that atom can be of another element from one member to the next, as the one that binds comes first. Outside metals each face has its own zero, its vacuum level, so a change of binding energy between faces includes that of their potentials, and spectra wouldn't show it as it stands. Members can differ in their site and coverage, and their own records have the known errors."], "members": [{"member": "BF3", "note": "1s of B in BF3, bonded to 3 F, and to O of the surface; counted from free BF3's B bonded to 3 F; its sort is unchecked against measurements", "r²SCAN": -2.21, "HSE06": -2.23, "PBEsol": -2.22}, {"member": "AlF3", "note": "2p3/2 of Al in AlF3, bonded to 3 F, and to O of the surface; counted from free AlF3's Al bonded to 3 F; its sort is unchecked against measurements", "r²SCAN": -2.37, "HSE06": -2.4, "PBEsol": -2.41}, {"member": "GaF3", "note": "2p3/2 of Ga in GaF3, bonded to 3 F, and to O of the surface; counted from free GaF3's Ga bonded to 3 F; its sort is unchecked against measurements", "r²SCAN": -2.24, "HSE06": -2.23, "PBEsol": -2.26}, {"member": "BrF3", "note": "3d5/2 of Br in BrF3 (which has no bond to the surface), bonded to 3 F; counted from free BrF3's Br bonded to 3 F; its own record has a doubt; its sort is unchecked against measurements. Its energy was slow to settle, probably as electrons drifted into a level that the hole pulls down, so every functional's value may include some or all of that transfer. Its values, but for PBEsol's, are from a second start, which stops sooner, with less transfer of electrons, and where a transfer is real the first may be the better.", "HSE06": -1.29, "PBEsol": -1.56}]}, {"quantity": "F 1s binding energy from the clean face's vacuum level, in eV", "methods_and_checks": ["Plane-wave PAW DFT in VASP 6.6.1, as the difference of total energies with and without a core hole, corrected on a surface for the hole's periodic images. Each functional takes the same structure, which r²SCAN+rVV10 in our DFT code relaxed, mostly from a learned potential's proposal. Each element's binding energies are tied to one measured line, so the functionals' agreement on their size shows little, and it's their changes between members that test them. The runs have a frozen core, and on our test molecules r²SCAN's 2p shifts of Al, Si, P and S were on average 6 to 7% larger than all-electron PySCF's, by up to 0.6 eV, and some metals' were off by as large a share or more. A small shift whose initial- and final-state parts nearly cancel can be off by a larger one. A member with unlike atoms of an element gives the sort that its note names. Unless the quantity names an element, that atom can be of another element from one member to the next, as the one that binds comes first. Outside metals each face has its own zero, its vacuum level, so a change of binding energy between faces includes that of their potentials, and spectra wouldn't show it as it stands. Members can differ in their site and coverage, and their own records have the known errors."], "members": [{"member": "BF3", "note": "1s of F in BF3, bonded to B; the mean of 1 at 692.20 and 2 at 692.33 in r²SCAN; its sort is unchecked against measurements", "r²SCAN": 692.29, "HSE06": 692.26, "PBEsol": 692.23}, {"member": "AlF3", "note": "1s of F in AlF3, bonded to Al; the mean of 1 at 691.10 and 2 at 691.52 in r²SCAN; its sort is unchecked against measurements", "r²SCAN": 691.38, "HSE06": 691.33, "PBEsol": 691.37}, {"member": "GaF3", "note": "1s of F in GaF3, bonded to Ga; the mean of 1 at 690.89 and 2 at 691.21 in r²SCAN; its sort is unchecked against measurements", "r²SCAN": 691.1, "HSE06": 691.07, "PBEsol": 691.12}, {"member": "BrF3", "note": "1s of F in BrF3 (which has no bond to the surface), bonded to Br; the mean of 2 at 690.73 and 1 at 692.17 in r²SCAN; its own record has a doubt; its sort is unchecked against measurements. At least one line's energy was slow to settle, probably as electrons drifted into a level that the hole pulls down, so every functional's value may include some or all of that transfer. At least one line's values, but for PBEsol's, are from a second start, which stops sooner, with less transfer of electrons, and where a transfer is real the first may be the better.", "r²SCAN": 691.21, "HSE06": 691.19, "PBEsol": 691.2}], "agreement": {"margin": 0.1, "all methods": {"on_each_member's_sign": {"agree": 4, "disagree": 0}, "on_each_pair's_order": {"agree": 5, "disagree": 0, "too_close_to_tell": 1}}, "HSE06 against r²SCAN": {"on_each_member's_sign": {"agree": 4, "disagree": 0}, "on_each_pair's_order": {"agree": 6, "disagree": 0}, "mean_difference": -0.0325, "mean_absolute_difference_as_percent_of_the_mean_size": 0.0, "mean_absolute_difference_in_changes_between_members_as_percent_of_their_mean_size": 2.4}, "PBEsol against r²SCAN": {"on_each_member's_sign": {"agree": 4, "disagree": 0}, "on_each_pair's_order": {"agree": 5, "disagree": 0, "too_close_to_tell": 1}, "mean_difference": -0.015, "mean_absolute_difference_as_percent_of_the_mean_size": 0.0, "mean_absolute_difference_in_changes_between_members_as_percent_of_their_mean_size": 6.4}}}, {"quantity": "shift from the substrate's own line, of a surface atom that the species has changed, in eV", "methods_and_checks": ["Plane-wave PAW DFT in VASP 6.6.1, as the difference of total energies with and without a core hole, corrected on a surface for the hole's periodic images. Each functional takes the same structure, which r²SCAN+rVV10 in our DFT code relaxed, mostly from a learned potential's proposal. Each element's binding energies are tied to one measured line, so the functionals' agreement on their size shows little, and it's their changes between members that test them. The runs have a frozen core, and on our test molecules r²SCAN's 2p shifts of Al, Si, P and S were on average 6 to 7% larger than all-electron PySCF's, by up to 0.6 eV, and some metals' were off by as large a share or more. A small shift whose initial- and final-state parts nearly cancel can be off by a larger one. A member with unlike atoms of an element gives the sort that its note names. Unless the quantity names an element, that atom can be of another element from one member to the next, as the one that binds comes first. Outside metals each face has its own zero, its vacuum level, so a change of binding energy between faces includes that of their potentials, and spectra wouldn't show it as it stands. Members can differ in their site and coverage, and their own records have the known errors."], "members": [{"member": "BF3", "note": "1s of surface O bonded to H and Si, and to B of the species; its sort is unchecked against measurements", "r²SCAN": 2.25, "HSE06": 2.29, "PBEsol": 2.18}, {"member": "AlF3", "note": "1s of surface O bonded to H and Si, and to Al of the species; its sort is unchecked against measurements", "r²SCAN": 2.48, "HSE06": 2.51, "PBEsol": 2.37}, {"member": "GaF3", "note": "1s of surface O bonded to H and Si, and to Ga of the species; its sort is unchecked against measurements", "r²SCAN": 2.24, "HSE06": 2.28, "PBEsol": 2.14}], "agreement": {"margin": 0.1, "all methods": {"on_each_member's_sign": {"agree": 3, "disagree": 0}, "on_each_pair's_order": {"agree": 2, "disagree": 0, "too_close_to_tell": 1}}, "HSE06 against r²SCAN": {"on_each_member's_sign": {"agree": 3, "disagree": 0}, "on_each_pair's_order": {"agree": 2, "disagree": 0, "too_close_to_tell": 1}, "mean_difference": 0.0367, "mean_absolute_difference_as_percent_of_the_mean_size": 1.6, "mean_absolute_difference_in_changes_between_members_as_percent_of_their_mean_size": 4.2}, "PBEsol against r²SCAN": {"on_each_member's_sign": {"agree": 3, "disagree": 0}, "on_each_pair's_order": {"agree": 2, "disagree": 0, "too_close_to_tell": 1}, "mean_difference": -0.0933, "mean_absolute_difference_as_percent_of_the_mean_size": 4.0, "mean_absolute_difference_in_changes_between_members_as_percent_of_their_mean_size": 16.7}}}]}